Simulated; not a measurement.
{"subject": "Segregation of Ni in place of Sc to the Σ5 (210)[001] symmetric tilt boundary of Al3Sc (L12)", "series": ["Guests in place of Sc at the Σ5 (210)[001] symmetric tilt boundary of Al3Sc (L12), in which the guest changes", "Ni in place of Sc at the grain boundaries of Al3Sc (L12), in which the boundary changes"], "method": "Plane-wave PAW r²SCAN, at a cutoff of 480 eV, with no spin–orbit coupling, zero-point energy or entropy. The periodic cell has 168 sites and one guest for every 1.12 nm² of the boundary, 9.1 Å from its images. Its size is fixed, and its second boundary, whose atoms are held, is 13.2 Å away. The learned potential PET-MAD proposed forms at the boundary from 23 starts. r²SCAN relaxed 4 of those forms, mostly the likeliest to be lowest. The perfect crystal, in a cell of 108 sites, was searched likewise. Throughout, the perfect crystal included, the guest replaces one Sc atom. It may prefer another sort of site, which isn't compared here. A guest beside a vacancy wasn't tried, and a large one may lie lower there. Relaxations ran to 0.015 eV/Å, looser than the program's default, on 3 k-points with a Gaussian smearing of 0.25 eV. Each energy is a single point on 18 k-points, at a smearing of 0.15 eV, with a search for lower electronic states, extrapolated to no smearing. In those the program solves a few k-points and interpolates to the rest, which isn't its default, and the search's trials take a coarser mesh. The other cells' meshes are about as dense. The other methods are such single points on r²SCAN's lowest structures, scaled to their own volume of Al3Sc: PBEsol (360 eV, lengths × 0.9961) and RPBE (360 eV, lengths × 1.0128). Neighbours are an element's atoms up to 1.25 times as far as its nearest. A Bader charge is left out where the program warned that the basins are ill-defined. A segregation energy is a form's energy less that of the guest's lowest form in the perfect crystal, so a negative one means that the boundary binds it. Whether the guest would dissolve or precipitate isn't tested.", "known_errors": "In our tests on 6 cases in conducting compounds, twice the area moved the lowest segregation energy by 0.03 eV on average (3% of the mean size, and at most 0.05 eV), and the change in the work of separation by 0.02 eV on average (2% of the mean size, and at most 0.03 eV). Harder searches on other potentials found a form over 0.05 eV lower, in the bulk or at the boundary, in 1 of 20 random cases, and on the faces in 1 of 20. The wider cells were of NiAl, RuAl and TiN, the searches were in those, ZrN and TaN, and neither had a silicide or an antisite.", "lab_check": "Too few measurements could be compared to pass or fail our segregation energies in conducting compounds. Against the only one, a loosely measured free energy in NiAl, r²SCAN bound the guest too strongly, by 438% of the measured size.", "clean_boundary": {"method": "r²SCAN", "crystal": "L12", "sigma": 5, "disorientation_deg": 36.87, "energy_J_m2": 0.9, "excess_volume_A": 0.41, "work_of_separation_J_m2": 2.28, "roomiest_hole_radius_A": 2.34, "roomiest_hole_radius_in_the_bulk_A": 2.04, "repeat_in_coincidence_cells": 1, "found_by": "A search of 1,721 trials on interatomic potentials, ranked by the learned PET-MAD, varied the grains' slide, the boundary's number of atoms and its repeat, at the crystal's composition. r²SCAN relaxed the lowest candidates, and this is the lowest of those that ended soundly, or the simplest that ties with it. Another form lies within 3% of its energy."}, "in_the_perfect_crystal": [{"form": "in place of Sc", "r²SCAN": {"site_without_the_guest": {"neighbours": "12 Al at a mean 2.89 Å", "Voronoi_volume_A3": 17.1}, "guest_off_that_site_A": 0.8, "guest_to_neighbours_A": {"Al": [2.4, 2.4, 2.4, 2.4, 2.85, 2.86, 2.86, 2.86], "Sc": [3.31]}, "guest_Voronoi_volume_A3": 15.4, "largest_move_of_the_host_A": 0.15, "guest_Bader_charge_e": -2.17}}], "at_the_boundary": [{"form": "off its site, 0.8 Å from the plane, with one Sc site (the tightest) left empty 2.3 Å away", "such_places_per_nm2": 5.36, "r²SCAN": {"site_without_the_guest": {"neighbours": "11 Al at a mean 2.89 Å", "Voronoi_volume_A3": 18.4}, "guest_off_that_site_A": 2.31, "guest_to_neighbours_A": {"Al": [2.42, 2.42, 2.53, 2.54, 2.55, 2.55, 2.78], "Sc": [2.69, 2.7]}, "guest_Voronoi_volume_A3": 14.4, "largest_move_of_the_host_A": 0.34, "segregation_energy_eV": -1.21}}, {"form": "off its site, 0.7 Å from the plane, with one Sc site (the roomiest) left empty 2.5 Å away", "such_places_per_nm2": 5.36, "r²SCAN": {"site_without_the_guest": {"neighbours": "13 Al at a mean 3.08 Å and 7 Sc at a mean 4.34 Å", "Voronoi_volume_A3": 20.7}, "guest_off_that_site_A": 2.46, "guest_to_neighbours_A": {"Al": [2.42, 2.42, 2.57, 2.57, 2.65, 2.66, 2.68], "Sc": [2.58, 2.67]}, "guest_Voronoi_volume_A3": 15.1, "largest_move_of_the_host_A": 0.31, "segregation_energy_eV": -0.79}}], "lowest_form": {"segregation_energy_eV": {"r²SCAN": -1.21, "PBEsol": -1.13, "RPBE": -1.01}, "agreement": "The methods agree on the sign. In r²SCAN, PBEsol and RPBE the boundary binds the guest. They span 0.20 eV, or 17% of the largest."}, "cohesion": {"method": "The cell is parted at the weakest cut that was found for the clean boundary (others may be as weak) by 13 Å of vacuum, with a dipole correction, and relaxed. The change in the work of separation is the guest's energy on the faces less that in its lowest form at the boundary (Rice and Wang's measure), so a positive one strengthens it and a negative one embrittles it. This is ideal brittle parting, with no plasticity, and it matters only as far as the guest gathers there. r²SCAN relaxed 3 of the potential's forms on the faces.", "lab_check": "Too few measurements could be compared to pass or fail our changes to cohesion in conducting compounds. r²SCAN had the right sign for 0 of 2 guests that mechanical tests find to strengthen NiAl's boundaries, or for 2 of 2 with the guest left where the cut finds it. No other compound was checked.", "with_the_guest_in_its_lowest_form_on_or_just_under_either_face": {"form": "in place of Sc, 1.6 Å beneath the outermost plane of a face that ends in Al, though open to the vacuum", "r²SCAN": {"site_without_the_guest": {"neighbours": "8 Al at a mean 2.91 Å"}, "guest_off_that_site_A": 0.88, "guest_to_neighbours_A": {"Al": [2.38, 2.43, 2.43, 2.43, 2.64, 2.65, 2.7, 2.7]}, "largest_move_of_the_host_A": 0.49, "guest_Bader_charge_e": -2.8, "change_in_work_function_eV": 0.09, "segregation_energy_eV": -1.13}, "change_in_work_of_separation_eV_per_guest": {"r²SCAN": 0.08, "PBEsol": 0.0, "RPBE": 0.08}, "at_this_coverage": {"r²SCAN": {"J_m2": 0.01, "percent_of_the_clean_work": 0.5}}, "agreement": "In r²SCAN and RPBE it raises the work of separation of the boundary. In PBEsol the value is within 0.05 eV of zero. They span 0.08 eV, or 100% of the largest."}, "with_the_guest_left_where_that_cut_finds_it": "That cut misses the guest, which stays 3.1 Å under a face."}, "structure": {"about": "The lowest form at the boundary, relaxed in r²SCAN, in Å, from the guest outwards. The boundary is normal to z.", "cell": [[12.26, 0.0, 0.0], [0.0, 9.138, 0.0], [0.0, 0.0, 26.415]], "atoms": "Ni 0.00 0.00 0.00; Al -2.16 -0.22 1.07; Al 2.16 -0.22 1.07; Al -1.78 1.70 -0.58; Al 1.79 1.71 -0.58; Al 1.89 -0.96 -1.40; Al -1.90 -0.96 -1.40; Sc 0.00 2.05 1.74; Sc 0.00 -2.70 -0.04; Al 0.00 -0.95 2.61; Al 0.00 -1.85 -3.04; Al 0.00 3.63 -1.20; Al -2.07 -2.74 2.07; Al 2.08 -2.74 2.07; Al -2.06 0.88 3.68; Al 2.06 0.88 3.68; Al -1.99 -0.03 -3.94; Al 1.99 -0.03 -3.94; Al 2.00 2.67 -3.05; Al -2.00 2.67 -3.06; Al 2.01 -3.68 -2.05; Al -2.01 -3.68 -2.05; Sc 4.09 0.85 -2.11; Sc -4.09 0.85 -2.11; Al -2.01 4.24 0.58; Al 2.01 4.24 0.58; Sc -4.06 2.04 1.65; Sc 4.06 2.04 1.66; Sc 4.05 -2.66 -0.08; Sc -4.06 -2.66 -0.08; Al -4.11 -0.95 2.76; Al 4.11 -0.95 2.76; Al 0.00 1.76 -4.82; Al -2.06 3.57 3.08; Al 2.06 3.57 3.08; Sc 0.00 -3.68 3.78; Al -4.05 -1.89 -2.98; Al 4.05 -1.89 -2.98; Al 0.00 2.70 4.66; Al -2.05 -1.86 4.68; Al 2.05 -1.86 4.68; Al 4.05 3.58 -1.11; Al -4.05 3.58 -1.11; Sc 0.00 -0.05 5.53; Sc 0.00 -0.97 -5.80; Al -2.04 -2.79 -4.84; Al 2.04 -2.79 -4.84; Sc 0.00 4.52 -3.96; Al 6.13 -0.20 1.02; Al 6.13 -1.08 -1.43; Al -6.13 1.90 -0.44; Al -4.07 1.78 -4.85; Al 4.07 1.78 -4.85; Sc -4.11 -3.69 3.81; Sc 4.11 -3.69 3.81; Al -4.09 2.67 4.65; Al 4.09 2.67 4.65; Sc -4.09 -0.06 5.57; Sc 4.09 -0.06 5.57; Al -6.13 -2.68 2.06; Al -2.04 1.78 6.47; Al 2.04 1.78 6.47; Al -2.03 0.86 -6.71; Al 2.04 0.87 -6.71; Al 0.00 -2.77 6.52; Al -2.04 3.60 -5.77; Al 2.04 3.60 -5.77; Sc -4.09 -0.96 -5.76; Sc 4.09 -0.96 -5.76; Al -6.13 0.88 3.67; Sc 4.07 4.52 -3.90; Sc -4.07 4.52 -3.90; Al -6.13 -0.04 -3.97; Al -6.13 2.69 -3.05; Al 6.13 -3.74 -2.03; Al -2.04 4.55 5.64; Al 2.04 4.55 5.64; Al 6.13 4.36 0.60; Al 0.00 -3.71 -6.68; Al -6.13 3.54 3.07; Al -2.04 -0.95 7.42; Al 2.04 -0.95 7.42; Al -6.13 -1.87 4.71; Al -2.05 -1.89 -7.57; Al 2.05 -1.89 -7.57; Sc 0.00 2.71 -7.64; Al -4.08 -2.78 6.53; Al 4.08 -2.78 6.53; Sc 0.00 3.62 7.43; Al -6.13 -2.79 -4.79; Al 0.00 0.87 8.31; Al 0.00 -0.02 -8.55; Al -4.09 -3.71 -6.66; Al 4.09 -3.71 -6.66; Sc 4.08 2.70 -7.61; Sc -4.08 2.70 -7.61; Al -6.13 1.78 6.47; Al -6.13 0.87 -6.71; Al -6.13 3.61 -5.76; Sc -4.09 3.61 7.43; Sc 4.09 3.61 7.43; Al -4.08 0.87 8.32; Al 4.09 0.87 8.32; Al -2.04 -3.69 8.38; Al 2.04 -3.69 8.38; Sc 0.00 -1.86 9.28; Al -4.09 -0.02 -8.54; Al 4.09 -0.02 -8.54; Al -6.13 4.54 5.64; Al -6.13 -0.95 7.43; Sc 0.00 -2.79 -9.40; Al -2.04 2.68 9.22; Al 2.04 2.68 9.22; Al 2.05 4.52 -8.49; Al -2.05 4.52 -8.49; Al -2.04 1.78 -9.51; Al 2.05 1.78 -9.52; Al -6.13 -1.89 -7.55; Sc -4.08 -1.86 9.29; Sc 4.09 -1.86 9.29; Al -2.04 -0.05 10.15; Al 2.04 -0.05 10.15; Al -2.04 -0.89 -10.12; Al 2.05 -0.89 -10.12; Sc -4.09 -2.79 -9.40; Sc 4.09 -2.79 -9.40; Al -6.13 -3.69 8.39; Al 0.00 3.59 -10.45; Al 0.00 4.55 10.20; Sc 0.00 1.78 11.06; Al -6.13 2.68 9.22; Al 6.13 4.52 -8.49; Al -6.13 1.78 -9.51; Sc 0.00 0.66 -11.51; Al 2.04 -2.79 11.17; Al -2.04 -2.79 11.17; Al -4.08 3.59 -10.45; Al 4.09 3.59 -10.45; Al 6.13 -0.04 10.15; Al -6.13 -0.89 -10.12; Al -4.08 4.55 10.21; Al 4.09 4.55 10.21; Sc -4.08 1.78 11.06; Sc 4.09 1.78 11.06; Al -2.04 -3.80 -11.12; Al 2.05 -3.80 -11.12; Al 0.00 -0.98 12.11; Sc -4.08 0.66 -11.51; Sc 4.09 0.66 -11.51; Al -2.04 3.68 11.78; Al 2.04 3.67 11.78; Al -2.04 2.86 -12.16; Al 2.05 2.86 -12.16; Al -4.08 -0.98 12.11; Al 4.09 -0.98 12.11; Al -2.04 -1.71 -12.59; Al 2.05 -1.71 -12.59; Al -2.04 0.77 12.77; Al 2.05 0.77 12.77; Al 6.13 -2.79 11.17; Al -6.13 -3.80 -11.12; Sc 0.00 -3.91 13.17; Al -6.13 3.67 11.78; Al -6.13 2.86 -12.16; Al -6.13 -1.71 -12.59; Al -6.13 0.77 12.77; Sc -4.08 -3.91 13.17; Sc 4.09 -3.91 13.17"}, "run_times": ["relaxations with the learned potential PET-MAD, which propose the guest's sites, 3 runs (108 to 168 atoms): 119 to 170 s each on 16 vCPUs (AMD EPYC, Intel Xeon).", "r²SCAN relaxation, 10 runs (108 to 168 atoms): 88 to 638 s each on 8 vCPUs (AMD EPYC, Intel Xeon).", "r²SCAN single point, with a search for lower electronic states, in the DFT code (108 atoms): 342 s on 8 vCPUs (AMD EPYC).", "r²SCAN single point, with a search for lower electronic states, in the DFT code, 6 runs (108 to 168 atoms): 24 to 44 s each on one H200.", "PBEsol stresses of the perfect crystal, for its lattice, in the DFT code (4 atoms): 5 s on 16 vCPUs (AMD EPYC).", "PBEsol single point, with a search for lower electronic states, in the DFT code, 2 runs (108 atoms): 109 to 120 s each on 8 vCPUs (AMD EPYC).", "RPBE stresses of the perfect crystal, for its lattice, in the DFT code (4 atoms): 5 s on 16 vCPUs (AMD EPYC).", "RPBE single point, with a search for lower electronic states, in the DFT code, 2 runs (108 atoms): 111 to 112 s each on 8 vCPUs (AMD EPYC).", "r²SCAN single point, with a search for lower electronic states, in the DFT code (168 atoms): 729 s on 16 vCPUs (AMD EPYC).", "PBEsol single point, with a search for lower electronic states, in the DFT code, 5 runs (168 atoms): 19 to 40 s each on one H200.", "RPBE single point, with a search for lower electronic states, in the DFT code, 5 runs (168 atoms): 17 to 32 s each on one H200.", "r²SCAN relaxation, 3 runs (168 atoms): 18 to 24 s each on one H200."]}